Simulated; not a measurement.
{"formula": "Ac2InSbO7", "space_group": "Imma", "property": "spin–orbit splittings at the band edges", "method": {"name": "r²SCAN with spin–orbit coupling", "program": "dft", "known_error": "In our tests on 11 semiconductors with no atom heavier than tellurium, r²SCAN's split-off energies were typically 5% under the measured ones (in Carrier and Wei, arXiv:cond-mat/0403409), while its gaps are usually too narrow, and its spin splittings have had only one test against measurement (Sakano et al., arXiv:1205.3005)."}, "notes": ["The bands, and so the gap, were made self-consistent with spin–orbit coupling, with no atom moved.", "The crystal has an inversion, which with time reversal keeps every level twofold, so no band's spins are split.", "The remaining notes are on the crystal's structure and ground state.", "The gap in r²SCAN is typically 20 to 30% too narrow, by our tests."], "structure": {"cell": {"a": 7.692, "b": 7.804, "c": 10.987}, "sites": [["In", "4c", 0.25, 0.25, 0.25], ["Ac", "4a", 0, 0, 0], ["Ac", "4d", 0.25, 0.25, 0.75], ["Sb", "4b", 0, 0, 0.5], ["O", "4e", 0, 0.25, 0.1607], ["O", "4e", 0, 0.25, 0.5622], ["O", "4e", 0, 0.25, 0.8741], ["O", "16j", 0.1896, 0.0346, 0.3783]], "relaxed_in": "r²SCAN", "starting_structure": "a guess, made by putting other elements into another crystal's structure, and relaxing or resizing it with learned potentials"}, "values": {"r²SCAN_gap_without_the_coupling_eV": 2.56, "r²SCAN_gap_with_the_coupling_eV": 2.57, "valence_top_at": "Γ", "conduction_bottom_at": "Γ", "valence_spin_splitting_meV": 0, "valence_spin_splitting_coefficient_α_eV_Å": 0, "conduction_spin_splitting_meV": 0, "conduction_spin_splitting_coefficient_α_eV_Å": 0}, "ground_state": {"method": "r²SCAN", "program": "dft", "energy_above_hull_meV_per_atom": 0, "magnetic_order": "none"}, "notes_on_the_results": {"notes": ["Without the coupling, neither edge is a threefold level that lies clear of the other bands, so no split-off energy is given."]}, "run_times": {"this_property": ["r²SCAN+SOC single point with band energies (22 atoms, 3×3×3 k-mesh, with a search for the band edges over many further k-points): 6.1 min on 16 vCPUs (Intel Xeon)."]}}